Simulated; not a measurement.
{"formula": "C4H8Br2CuN2O4", "space_group": "C2/c", "property": "relaxed structure and formation energy", "method": {"name": "r²SCAN+rVV10", "program": "dft", "known_error": "On molecular and organic crystals with hydrogen in our tests, none with a Hubbard U, it put 14 formation energies 0.1 eV per atom below their measured enthalpies, and made volumes 5% too small, on average. Its competing phases and elements may have used any of our builds. Put on one zero, their energies agreed within 0.13 meV per atom in nine of ten, but about one magnetic run in fifty ended in another state."}, "notes": ["The hull is built from a list of measured and predicted phases of these elements, in the same method. Most of those were relaxed by a learned potential and then loosely by DFT, which in a few left the potential's cell as it was.", "In our tests the cohesive energies of 22 transition metals missed by 0.4 eV per atom on average, and a compound carries its elements' errors in proportion.", "The formation energy leaves out zero-point energy, which matters with so much hydrogen.", "The cohesive energy is relative to free atoms, and not to free molecules.", "An organic compound can lie far above the hull and still keep, since its bonds change only over high barriers.", "The groups are judged by their atoms' distances, and leave out bonds to metals.", "A label such as H1 counts that element's sites, in the structure's order.", "The formation energy is relative to N₂ molecules, H₂ molecules, fcc Cu, graphite, O₂ molecules and solid Br₂.", "Our list of phases has no other structure of this formula, so none was compared.", "r²SCAN binds monovalent Cu in oxides too weakly against divalent Cu and the metal, by about 0.1 eV for each Cu atom in our test against measurement. So it makes Cu₂O unstable against CuO and Cu, though the real one is stable. r²SCAN binds monovalent Cu in halides too weakly against divalent Cu and the metal, by 0.3 to 0.5 eV for each Cu atom in our tests against measurement. So it makes the real CuCl, CuBr and CuI unstable, and halides with less Cu too stable.", "Its gap is called direct or indirect in the zone of the magnetic cell, which is twice as large as the crystal's primitive cell and folds its bands.", "Without a U, the gap in r²SCAN+rVV10 of a compound with moments on an open d shell can be several times too narrow.", "r²SCAN+rVV10 can choose the wrong magnetic order, or give one to a crystal that really has none."], "structure": {"cell": {"a": 17.216, "b": 5.637, "c": 10.611, "beta": 115.74}, "sites": [["N", "8f", 0.0863, 0.0409, 0.5424], ["H", "8f", 0.0505, 0.3445, 0.4185], ["H", "8f", 0.1085, 0.2708, 0.1576], ["H", "8f", 0.2056, 0.3778, 0.6028], ["H", "8f", 0.2294, 0.0375, 0.7702], ["Cu", "4c", 0.25, 0.25, 0], ["C", "8f", 0.0267, 0.1926, 0.4539], ["C", "8f", 0.0593, 0.1518, 0.088], ["O", "8f", 0.1685, 0.079, 0.5844], ["O", "8f", 0.2295, 0.4615, 0.1302], ["Br", "8f", 0.1138, 0.3575, 0.8188]], "relaxed_in": "r²SCAN+rVV10", "before_relaxation": {"source": "a measured one from the Crystallography Open Database", "space_group": "C2/c", "cell": {"a": 17.346, "b": 5.677, "c": 10.698, "beta": 115.59}, "sites": [["N", "8f", 0.0859, 0.0357, 0.5427], ["H", "8f", 0.0471, 0.3164, 0.4185], ["H", "8f", 0.0973, 0.2596, 0.1512], ["H", "8f", 0.2121, 0.401, 0.607], ["H", "8f", 0.2394, 0.029, 0.7919], ["Cu", "4c", 0.25, 0.25, 0], ["C", "8f", 0.0281, 0.1855, 0.453], ["C", "8f", 0.0575, 0.1512, 0.089], ["O", "8f", 0.1687, 0.0682, 0.5854], ["O", "8f", 0.2346, 0.4745, 0.1271], ["Br", "8f", 0.1159, 0.3636, 0.8202]]}}, "values": {"formation_energy_eV_per_atom": -0.398, "energy_above_hull_meV_per_atom": 340, "cohesive_energy_eV_per_atom": 4.09, "band_gap_eV": 1.37, "gap_is_direct": true, "least_direct_gap_eV": 1.37, "density_g_per_cm3": 2.66, "volume_Å3_per_atom": 11.04, "magnetic_order": "antiferromagnetic", "kind_of_order_is_decided_in_this_method": true, "net_moment_μB_per_formula_unit": 0.0, "covalent_groups_of_non_metals_per_formula_unit": {"C4H4N2O2": 1, "H2O": 2}, "dimensions_of_bonding": 0, "is_polar": false, "nearest_neighbours_Å": {"H–O": 0.98, "H–C": 1.08, "N–O": 1.3, "Cu–O": 1.97, "Cu–Br": 2.38}, "neighbours": {"N": "1 O at 1.30 Å and 2 C at 1.35 Å", "H1 and H2": "1 C at 1.08 to 1.09 Å", "H3 and H4": "1 O at 0.98 to 0.99 Å, facing 1 O at 1.78 to 1.80 Å (O–H···O 168 to 170°)", "Cu": "4 O (2 at 1.97 and 2 at 2.70 Å, the nearest two 180° apart) and 2 Br at 2.38 Å [CuO₂Br₂ square]", "C1 and C2": "1 H at 1.08 to 1.09 Å, 1 N at 1.35 Å and 1 C at 1.37 Å (N–C–C 121°)", "O1": "1 N at 1.30 Å and 1 Cu at 2.70 Å (N–O–Cu 115°)", "O2": "2 H at 0.98 and 0.99 Å (109° apart) and 1 Cu at 1.97 Å", "Br": "1 Cu at 2.38 Å"}, "lowest_mixture_of_other_formulas": [{"formula": "NH4Br", "space_group": "P-43m", "share_of_atoms": 0.571, "formation_energy_eV_per_atom": -0.6, "structure_is_from": "the Materials Project"}, {"formula": "CO2", "space_group": "Pa-3", "share_of_atoms": 0.286, "formation_energy_eV_per_atom": -1.384, "structure_is_from": "the Materials Project"}, {"formula": "C", "share_of_atoms": 0.095}, {"formula": "Cu", "share_of_atoms": 0.048}], "energy_above_that_mixture_meV_per_atom": 340}, "measured": ["Measured at 150 K: a = 17.346 Å, b = 5.677 Å, c = 10.698 Å and β = 115.59° (Schlueter et al., Inorganic Chemistry, 2012; COD 4328306). The relaxed volume is 2.4% smaller. In the measured cell, the relaxed fractional coordinates put every atom but H within 0.13 Å of its measured place, and every H within 0.23 Å. A measured place of H is often rough, above all where it was found with X-rays, which hardly see H and put it too near the atom that it is bonded to.", "Measured: volume 11.31 Å³/atom (150 K, diffraction)."], "notes_on_the_results": {"notes": ["DFT reaches this structure both by itself and after a learned potential has taken the relaxation's first steps. No distortion of lower symmetry was looked for, except any that an order of spins or orbitals brings, so the crystal may be unstable against one.", "The strongest bonds, judged by their lengths, form separate C₄H₄O₂N₂ and CuO₂H₄Br₂ groups, and the shortest contact between those is H–O at 1.78 Å. Between atoms other than H it is Cu–O at 2.70 Å.", "The relaxed crystal is itself among the listed phases, and the Materials Project or the COD lists a sample in its space group."]}, "run_times": {"relaxation_and_ground_state": ["The learned potential PET-MAD, first guess at the structure, which DFT may not use (42 atoms): 24 s on 4 vCPUs (AMD EPYC).", "r²SCAN+rVV10 single point, 12 runs (spin-polarised): from 8 s (42 atoms, 16 k-points, light settings) to 19 s (84 atoms, 12 k-points, light settings) on 16 vCPUs (AMD EPYC), summing to 2.5 min.", "r²SCAN+rVV10 single point (42 atoms, 16 k-points, light settings): 12 s on 4 vCPUs (AMD EPYC).", "r²SCAN+rVV10 relaxation, 5 runs (spin-polarised): from 20 s (42 atoms, 24 k-points, 8 steps) to 74 s (42 atoms, 45 k-points, 11 steps) on 16 vCPUs (AMD EPYC), summing to 3.6 min.", "r²SCAN+rVV10 single point with band energies, 2 runs (84 atoms, 60 k-points, spin-polarised): 64 s (bands at 15 k-points) and 1.8 min (bands at 45 k-points) on 16 vCPUs (AMD EPYC).", "Together these used 2.4 vCPU-hours."]}}